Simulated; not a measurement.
{"formula": "Fr3(SO4)2", "space_group": "C2/m", "property": "electric field gradients and quadrupole couplings", "method": {"name": "r²SCAN", "program": "dft", "known_error": "In our tests on 74 crystals, none a known magnet or with a U, 83 quadrupole couplings lay typically 10% from the measured ones, but small ones can be far off, and in four salts with nearly degenerate d orbitals Fe's Mössbauer splittings were mostly 1.6 to 3 times too large."}, "notes": ["The gradients are for atoms at rest. Vzz is the tensor's principal value of largest size. A coupling is the size of eQVzz/h, for the isotope's tabulated quadrupole moment Q (Stone, IAEA, INDC(NDS)-0833, 2021). A site's number counts its element's sites in the structure's order.", "We haven't compared a gradient at Fr1 and Fr2 with measurement, so the known error doesn't cover it.", "The gradients are those of the magnetic state, whose order, uneven filling of the orbitals or slight distortion can give a site a gradient or an asymmetry that the structure's symmetry forbids. Where it makes a site's atoms differ, the largest is given. An NQR line leaves out the hyperfine field of that order, which would split it.", "The values leave out spin–orbit coupling.", "The remaining notes are on the crystal's structure and ground state.", "Nearly all the compounds of Fr from which the hull is built are copies of like elements' compounds, so a missing competing phase is likelier than usual.", "By the formula's charges, its anions' p bands have holes, which r²SCAN tends to spread too far. A real crystal would probably trap those, on single anions or between two, and so have a wider gap.", "r²SCAN can choose the wrong magnetic order, or give one to a crystal that really has none."], "caution": "Some of these results are doubtful; see the notes after them.", "values": {"sites": {"Fr1": {"Vzz_1e21_V_per_m2": 12.0, "asymmetry": 0.65}, "Fr2": {"Vzz_1e21_V_per_m2": 12.3, "asymmetry": 0.14}, "S": {"Vzz_1e21_V_per_m2": 1.21, "asymmetry": 0.58, "isotope": "33S", "quadrupole_coupling_size_MHz": 2.02, "highest_NQR_line_MHz": 1.07}, "O1": {"Vzz_1e21_V_per_m2": 10.9, "asymmetry": 0.8, "Vzz_axis": "towards a neighbouring S", "isotope": "17O", "quadrupole_coupling_size_MHz": 6.75, "highest_NQR_line_MHz": 1.84}, "O2": {"Vzz_1e21_V_per_m2": -11.7, "asymmetry": 0.73, "Vzz_axis": "along b", "isotope": "17O", "quadrupole_coupling_size_MHz": 7.26, "highest_NQR_line_MHz": 2.01}, "O3": {"Vzz_1e21_V_per_m2": 12.6, "asymmetry": 0.2, "Vzz_axis": "towards a neighbouring S", "isotope": "17O", "quadrupole_coupling_size_MHz": 7.82, "highest_NQR_line_MHz": 2.33}}}, "structure": {"cell": {"a": 11.304, "b": 6.179, "c": 8.709, "beta": 116.24}, "sites": [["Fr", "2a", 0, 0, 0], ["Fr", "4i", 0.2004, 0, 0.6323], ["S", "4i", 0.4344, 0, 0.2301], ["O", "4i", 0.3123, 0, 0.2542], ["O", "4i", 0.388, 0, 0.04], ["O", "8j", -0.0126, 0.3035, 0.6955]], "relaxed_in": "r²SCAN", "starting_structure": "a guess, made by putting other elements into another crystal's structure, with its cell estimated from like compounds, by learned potentials and a fit to DFT's volumes"}, "ground_state": {"method": "r²SCAN", "program": "dft", "energy_above_hull_meV_per_atom": 51, "magnetic_order": "ferromagnetic", "kind_of_order_is_decided_in_this_method": false}, "notes_on_the_results": {"notes": ["By Löwdin's projections, O1's p orbital along the axis of Vzz holds 1.48 electrons, and the two across it 1.75 each on average; O2's p orbital along the axis of Vzz holds 1.84 electrons, and the two across it 1.54 each on average; O3's p orbital along the axis of Vzz holds 1.47 electrons, and the two across it 1.79 each on average. These counts move charge from anions to cations, so they compare only between sites with like neighbours, and to about 0.03 electron. In our tests such counts followed large changes of a gradient, but not always those of about 10%.", "Where the asymmetry is near 1, Vzz's sign and axis say little.", "The remaining notes are on the crystal's structure and ground state.", "The crystal's relaxation moved far from the starting structure.", "The magnetic order is undecided, since the lowest states are too close to rank with confidence."]}, "run_times": {"this_property": ["r²SCAN single point with electric field gradients (13 atoms, 384 k-points, spin-polarised): 76 s on 16 vCPUs (Intel Xeon).", "r²SCAN single point (13 atoms, 384 k-points, spin-polarised): 74 s on 16 vCPUs (Intel Xeon).", "Together these used 40 vCPU-minutes."]}}